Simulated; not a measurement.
{"formula": "Li3VF6", "space_group": "C2/c", "property": "refractive index and optical absorption", "method": {"name": "r²SCAN+U by independent particles, moved to HSE06's gap, without excitons, local fields, phonons or spin–orbit coupling", "program": "dft", "known_error": "We have no test on magnets, and in our tests on 54 other crystals with direct gaps over 1.2 eV, it missed the refractive index measured below the gap by 3% on average."}, "notes": ["In a magnet one shift for all transitions is crude, and those within an ion's own shell, which colour many such crystals, are missing.", "The onsets share the error of HSE06's gap. In our tests on 44 magnetic insulators of 3d metals, HSE06 missed the measured gap, mostly an edge of absorption, by 0.7 eV on average, and was usually too wide.", "Coordinates of k are in the reciprocal axes of the conventional cell.", "The remaining notes are on the crystal's structure and ground state.", "In our tests on five chlorides and bromides, the gap in r²SCAN with a U was up to 1.5 eV too narrow. We have tested no fluoride, whose gap may be several eV too narrow.", "r²SCAN+U can choose the wrong magnetic order, or give one to a crystal that really has none."], "caution": "Some of these results are doubtful; see the notes after them.", "values": {"refractive_index_at_long_wavelengths": 1.45, "electronic_permittivity": 2.11, "refractive_index_at_589_nm": 1.46, "refractive_index_at_589_nm_by_polarisation": {"at 28° from a": 1.44, "along b": 1.47, "at 34° from c": 1.48}, "birefringence_at_long_wavelengths": 0.034, "birefringence_at_589_nm": 0.036, "abbe_number": 76, "onset_of_direct_absorption_at_1_per_μm_eV": 7.11, "onset_above_band_gap_eV": 3.47, "onset_of_direct_absorption_at_10_per_μm_eV": 7.21, "direct_absorption_at_589_nm_per_μm": 0, "efficiency_of_an_ideal_solar_cell_0.5_μm_thick_by_direct_absorption_percent": 0.2}, "structure": {"cell": {"a": 14.233, "b": 8.624, "c": 10.052, "beta": 96.78}, "sites": [["Li", "4e", 0, 0.1869, 0.25], ["Li", "8f", 0.0225, 0.3497, 0.5268], ["Li", "8f", 0.1415, 0.1497, 0.7759], ["Li", "8f", 0.1687, 0.3081, 0.047], ["Li", "8f", 0.202, 0.1444, 0.4296], ["V", "4a", 0, 0, 0], ["V", "8f", 0.1622, 0.4983, 0.2923], ["F", "8f", 0.0732, 0.0045, 0.1714], ["F", "8f", 0.0737, 0.1726, 0.4313], ["F", "8f", 0.0784, 0.1626, 0.9399], ["F", "8f", 0.0812, 0.4849, 0.9395], ["F", "8f", 0.09, 0.3399, 0.1923], ["F", "8f", 0.0969, 0.338, 0.6916], ["F", "8f", 0.2335, 0.3353, 0.8852], ["F", "8f", 0.2421, 0.3455, 0.3912], ["F", "8f", 0.2493, 0.0225, 0.8472]], "relaxed_in": "r²SCAN+U (U = 1 eV on V)", "starting_structure": "a measured one from the Crystallography Open Database"}, "ground_state": {"method": "r²SCAN+U", "program": "dft", "energy_above_hull_meV_per_atom": 0, "magnetic_order": "ferromagnetic", "kind_of_order_is_decided_in_this_method": false}, "notes_on_the_results": {"notes": ["Every transition is moved up by 1.80 eV, which makes the least direct gap 3.64 eV, as in HSE06. That is also its band gap.", "The transition across r²SCAN+U's least direct gap, at the zone-boundary point k = (1, 0, 0), is forbidden or nearly so: its Kane energy 2|p|²/m is under 0.01 eV. No transition at that point up to 3.0 eV higher has a mean Kane energy of 1 eV.", "Direct absorption that is under 1 per μm, but can still matter in a thick piece, begins at the least direct gap of 3.64 eV.", "Some polarisation reaches 1 per μm at 5.81 eV, but from 5.86 to 7.08 eV none does, and only at 7.22 eV do they all. The first polarisation lies along b and the last at 22° from a, 90° apart. In between, the strongest absorption falls back to 0.00 per μm, at 6.11 eV.", "Up to 11 eV, the mean ε₂, smoothed by 0.1 eV, has a peak of 0.54 at 7.6 eV.", "A weaker band lies below the main absorption, and the onset at 1 per μm may be either's.", "The remaining notes are on the crystal's structure and ground state.", "The magnetic order is undecided, since the lowest states are too close to rank with confidence."]}, "run_times": {"this_property": ["HSE06 single point with band energies (60 atoms, 18 k-points, bands at 4 k-points, spin-polarised): 1.9 min on 32 vCPUs (AMD EPYC).", "r²SCAN+U single point with independent-particle optics (60 atoms, 100 k-points, 375 bands, k·p interpolation between the k-points, spin-polarised): 4.5 min on 16 vCPUs (Intel Xeon).", "r²SCAN+U single point with independent-particle optics (60 atoms, 100 k-points, 1 k-point for the optics, 108 empty bands, spin-polarised): 8.3 min on 16 vCPUs (Intel Xeon).", "Together these used 4.4 vCPU-hours."]}}